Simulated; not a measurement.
{"formula": "TlEuMo2O8", "space_group": "P4/nnc", "property": "surface energy and band edges", "of": {"face": "(2 0 1)", "termination": "O (out of Mo2O2), with Tl (out of TlEu) at 0.76 Å, O at 1.16 Å, half a plane of Mo2O2 at 1.49 Å, O at 1.98 Å, O at 2.15 Å, Eu (out of TlEu) at 2.24 Å, O at 2.33 Å, O at 2.50 Å, O at 2.65 Å, Mo2O (out of Mo2O2) at 2.98 Å and O at 3.32 Å beneath it as cut"}, "method": {"name": "r²SCAN on a slab, with HSE06 for the band edges that are marked so", "program": "dft", "known_error": "Magnets with a gap are untested, and on ten faces of other crystals ionisation energies were on average 0.8 eV too low in r²SCAN and 0.4 eV off in HSE06, and up to 1.7 and 1.1 too low."}, "notes": ["The slab was started in the crystal's magnetic order, and no other was tried at the face.", "Its f electrons can settle in other orbitals than the crystal's, which isn't checked directly. In our tests that moved a metal's surface energy by about 0.1 J/m², and made an oxide's far too high.", "The moments are sizes, for each element's outermost atoms, however deep those lie. Each is within a sphere whose radius is about 0.4 of its atom's shortest bond, so a change in that bond at the face changes the value by that alone.", "The cut isn't flat, but goes round some atoms.", "The cut breaks 9.6 Tl–O (3.02 Å) and 6.4 Eu–O (2.42 Å) bonds per nm², for the two new faces together.", "The slab's atoms weren't shaken in DFT, so any distortion that orders the orbitals at the face may have been missed. In our tests with a U on six faces whose ions have a choice of orbitals, shaking lowered two surface energies, by 12 and 23%.", "The slab is bare and stoichiometric. A learned potential (PET-OMat) chose its cut and starting positions, from which r²SCAN relaxed it, with its middle held. A reconstruction may have been missed.", "The remaining notes are on the crystal's structure and ground state.", "r²SCAN puts Eu's filled 4f levels too high, which narrows the gap of a compound of divalent Eu or closes it, and its volume can be 5% too small. It also binds trivalent Eu too weakly, by about 0.6 eV for each Eu atom beyond its usual error, in our test against measurement.", "Beside the open 4f shell of trivalent Ce, Eu or Yb, the gap in r²SCAN usually opens at the 4f levels, and was 4 to 8 times too narrow in our tests on five oxides.", "r²SCAN can choose the wrong magnetic order, or give one to a crystal that really has none."], "caution": "The crystal's structure or ground state is in some doubt; see the notes after the results.", "structure": {"origin_choice": 2, "cell": {"a": 6.261, "c": 9.482}, "sites": [["Tl", "2a", 0.25, 0.25, 0.25], ["Eu", "2b", 0.25, 0.25, 0.75], ["Mo", "4d", 0.25, 0.75, 0], ["O", "16k", 0.0537, 0.637, 0.1116]], "relaxed_in": "r²SCAN", "starting_structure": "a calculated one from the Materials Project", "slab": {"atoms": 144, "thickness_A": 17.8, "surface_cell": {"a": 6.26, "b": 19.97, "gamma": 90.0}}}, "values": {"surface_energy_J_per_m2": 0.4, "ionisation_energy_eV": 7.43, "electron_affinity_eV": 6.96, "ionisation_energy_hse06_eV": 8.09, "electron_affinity_hse06_eV": 5.34, "gap_at_face_eV": 0.47, "tensile_surface_stress_averaged_over_directions_N_per_m": 0.9, "outer_atoms_move_out_from_slab_middle_A": {"O": 0.09}, "moment_within_spheres_of_topmost_atoms_μB": {"Eu": 5.99}, "their_moment_within_spheres_in_the_crystal_μB": {"Eu": 5.99}}, "ground_state": {"method": "r²SCAN", "program": "dft", "energy_above_hull_meV_per_atom": 0, "magnetic_order": "ferromagnetic", "kind_of_order_is_decided_in_this_method": false}, "notes_on_the_results": {"notes": ["The values leave out spin–orbit coupling, which takes the crystal's gap from 0.47 to 0.49 eV, and can move both band edges.", "Another cut of this face gives 0.41 J/m².", "The remaining notes are on the crystal's structure and ground state.", "Its Eu has a moment of about 6 μB, which marks it as trivalent, or nearly so. The real trivalent ion has no moment in its ground state, since its orbital moment, which is left out here, cancels its spin. r²SCAN also puts its one empty majority-spin 4f level at or just above the Fermi level, which closes any real gap or makes it far too narrow.", "The magnetic order is undecided, since the lowest states are too close to rank with confidence.", "The gap depends on the order: in r²SCAN and on the same k-points, another state, with opposed spins and no net moment, has a gap that is 0.16 eV wider."]}, "run_times": {"this_property": ["The learned potential PET-OMat, first guess at the structure, which DFT may not use (24 atoms): 11 s on 4 vCPUs (Intel Xeon).", "The learned potential PET-OMat, screening and relaxations of candidate slabs, 4 runs: from 2.9 min (at most 96 atoms, 1 face) to 13 min (at most 96 atoms, 12 faces) on 16 vCPUs (Intel Xeon), summing to 24 min.", "r²SCAN relaxation in a fixed cell, 9 runs (spin-polarised, cell with vacuum): from 1.9 min (72 atoms, 12 k-points, 6 steps) to 24 min (144 atoms, 12 k-points, 6 steps) on 16 vCPUs (Intel Xeon), summing to 93 min.", "r²SCAN single point, 16 runs (spin-polarised): from 21 s (24 atoms, 90 k-points) to 18 min (144 atoms, 27 k-points, cell with vacuum) on 16 vCPUs (Intel Xeon), summing to 74 min.", "r²SCAN single point with band energies, 5 runs (spin-polarised): from 17 s (24 atoms, 75 k-points, bands at 1 k-point) to 22 min (144 atoms, 27 k-points, bands at 11 k-points, cell with vacuum) on 16 vCPUs (Intel Xeon), summing to 51 min.", "r²SCAN single point with band energies (24 atoms, 32 k-points, bands at 1 k-point, spin-polarised): 37 s on 4 vCPUs (Intel Xeon).", "HSE06 single point with band energies (24 atoms, 32 k-points, bands at 2 k-points, spin-polarised): 52 s on 16 vCPUs (AMD EPYC).", "HSE06 single point, 3 runs (spin-polarised, cell with vacuum): from 6.5 min (48 atoms, 6 k-points) to 26 min (96 atoms, 4 k-points) on 16 vCPUs (Intel Xeon), summing to 51 min.", "HSE06 single point (96 atoms, 8 k-points, spin-polarised, cell with vacuum): 51 min on 32 vCPUs (Intel Xeon).", "Together these used 105 vCPU-hours.", "These runs were for 4 cuts of its faces together."]}}